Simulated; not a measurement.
{"formula": "RhOF", "space_group": "Pmmn", "property": "electric field gradients and quadrupole couplings", "method": {"name": "r²SCAN+rVV10", "program": "dft", "known_error": "In our tests on 74 crystals, 83 quadrupole couplings of various elements lay typically 10% from the measured ones, and within 25% four times in five, though small ones can be far off."}, "notes": ["The gradients are for atoms at rest. Vzz is the tensor's principal value of largest size. A coupling is the size of eQVzz/h, for the isotope's tabulated quadrupole moment Q (Stone, IAEA, INDC(NDS)-0833, 2021)."], "caution": "The crystal's structure or ground state is in some doubt; see the notes after the results.", "structure": {"origin_choice": 2, "cell": {"a": 3.087, "b": 4.016, "c": 5.502}, "sites": [["Rh", "2a", 0.25, 0.25, 0.157], ["O", "2b", 0.25, 0.75, 0.0806], ["F", "2b", 0.25, 0.75, 0.6058]], "relaxed_in": "r²SCAN+rVV10", "starting_structure": "a calculated one from the Open Quantum Materials Database"}, "values": {"sites": {"Rh": {"Vzz_1e21_V_per_m2": 1.61, "asymmetry": 0.13}, "O": {"Vzz_1e21_V_per_m2": -3.16, "asymmetry": 0.73, "Vzz_axis": "along c", "isotope": "17O", "quadrupole_coupling_size_MHz": 1.96, "highest_NQR_line_MHz": 0.541}, "F": {"Vzz_1e21_V_per_m2": -13.5, "asymmetry": 0.49}}}, "ground_state": {"method": "r²SCAN+rVV10", "program": "dft", "energy_above_hull_meV_per_atom": 65, "magnetic_order": "none"}, "notes_on_the_results": {"notes": ["By Löwdin's projections, O's p orbital along the axis of Vzz holds 1.65 electrons, and the two across it 1.59 each on average. These counts move charge from anions to cations, so they compare only between sites with like neighbours, and to about 0.03 electron. In our tests an imbalance of under 0.2 electron followed the gradient poorly.", "The remaining notes are on the crystal's structure and ground state.", "In our tests on compounds of Rh, Ir, Pd, Pt or Au with oxygen or a halogen, so narrow a gap in r²SCAN+rVV10 was typically 45 to 65% narrower than HSE06's, which may itself be too wide."]}, "run_times": {"this_property": ["r²SCAN+rVV10 single point with electric field gradients (6 atoms, 540 k-points): 8 s on 4 vCPUs (AMD EPYC).", "r²SCAN+rVV10 single point (6 atoms, 540 k-points): 9 s on 4 vCPUs (AMD EPYC).", "Together these used 68 vCPU-seconds."]}}